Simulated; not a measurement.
{"what": "the Mo 3d XPS line, atom by atom", "series": ["the Mo 3d line in this stack, by the atom's bonds and depth, with typical atoms of the commonest and the most unlike bondings"], "stack": "amorphous SiO₂ on monolayer MoS₂", "model": "The clean cell has 183 atoms and is 12.7 × 11.0 Å in the plane. It repeats 6 Å of monolayer MoS₂ and 16 Å of amorphous SiO₂, with no vacuum. The periodic stack alternates unstrained monolayer MoS₂ with amorphous SiO₂, whose outermost O atoms are 14 Å apart, across van der Waals gaps. The oxide's faces have 2.9 hydroxyl groups per nm². The oxide was melted and quenched alone, between flat walls, on the learned potential NEP89, and then annealed on the learned potential PET-MAD, while a restraint kept the film from polarising along the normal. This one was chosen from 8 that r²SCAN+rVV10 relaxed, by their energies, gaps, built-in fields and odd coordinations. r²SCAN+rVV10 aged it by keeping whichever of 84 local disturbances lowered it, and relaxed its atoms and its period. It is one model of many possible local structures.", "method": "XPS binding energies by ΔSCF in VASP 6.6.1, with plane waves to 420 eV and PAW potentials, in the screened hybrid HSE06, the meta-GGA r²SCAN and the GGA PBEsol, each self-consistent. A binding energy is the total energy with one core electron taken from one atom, less the ground state's, with the atoms held. The valence electrons relax about the hole. The hole is spherical and has no spin, and the other core electrons are frozen, so there are no multiplets, spin–orbit splittings, satellites or widths. The structures were relaxed beforehand in our DFT code's HSE06 with D3(BJ). The runs have the one k-point (¼, ¼, ¼). The electron leaves the cell, and the hole's periodic images are removed by this study's own solution of Komsa and Pasquarello's model, with the layers' calculated optical permittivities. That leaves a lone hole at its nearest interface, with the thick layer on each side going on for ever, and with any layer of under 8.5 Å between them as it is. No layer has free carriers. That model has 1.6 Å of vacuum on each side of the monolayer, which best fitted the calculated potential about holes in such stacks. The PAW files are H, Mo_sv, O, S_GW and Si_GW. VASP's warning from BRMIX comes once, as a charged cell's run starts from neutral atoms' densities, and is harmless there. Where mixing didn't settle, a run went on by direct minimisation, and any error from FEXCP is that first try's.", "known_errors": "Against measurements, this study's HSE06 values (r²SCAN's at metals) were off on average by 0.32 eV (28.4%) in 55 shifts of atoms at interfaces or defects (with the right sign in 50 of the 51 of 0.3 eV or more), 0.33 eV (12.1%) in 16 shifts between layers (with the right sign in 16 of the 16 of 0.3 eV or more) and 0.42 eV (42% of a typical shift of 1 eV) in 38 lines counted from another element's or from a metal's Fermi level. Our marks are 25% with nine right signs in ten for each of the first two groups, and 0.5 eV for the third. By those, the first misses. Without GeO₂'s values, whose miss led us to change Ge's PAW file, the first group was 0.29 eV (26.6%) off, and the first misses. 49 more measured values have no calculated one. A measured peak's assignment to a bonding is itself often inferred, and some were measured on another shell, as Ga's and Ge's 3d. As a test of the frozen core, HSE06's shifts between gas molecules were set against all-electron ΔSCF in PySCF: Mo 3d was, in one shift, 0.33 eV (7%) too large. In r²SCAN, a cell of twice the area moved six shifts in three clean stacks by up to 0.04 eV (4% of a shift of 1 eV), and a 4 × 4 mesh of k-points by up to 0.01. A shift between two layers includes this model's interface dipole. Its error can only be judged from the band offsets, which have the functional's own error too. In our DFT code's HSE06 its barrier for holes from MoS₂ into amorphous SiO₂, as a mean over its interfaces, is 1.17 eV (30%) under one laboratory's measurement.", "conventions": "A shift is positive where the binding energy is higher, and counts from a layer's mean line in the clean stack: Mo 3d from that of the monolayer MoS₂. A mean line is that of the layer's regular inner atoms, with their mean initial state and the mean screening of up to three of them. A shift's initial-state part is that of the core's Kohn–Sham level in the ground state, and its final-state part is the rest, which comes from how the hole is screened. Each binding energy is calculated as a difference from the same line in a gas, and put on an absolute scale by the measured Mo 3d₅/₂ at 233.9 eV in Mo(C₅H₅)₂H₂ (as given in Wiebelhaus, Inorg. Chem.). A shift uses no measured value. The valence edge of monolayer MoS₂ is the lone sheet's, at the layer's middle in the clean stack, in each functional's own bands, and a crystal's includes spin–orbit coupling. Its distance from this cell's last filled level is our DFT code's, with r²SCAN's for PBEsol. A measurement from the Fermi level is higher by that level's height over the edge. An IAO charge is an atom's charge in our DFT code's intrinsic atomic orbitals, in HSE06, without the hole. Atoms keep their numbers in the clean stack. A depth counts from the plane that divides two layers, which an interface's own atoms can lie on either side of. Interface 1 is monolayer MoS₂ under amorphous SiO₂. Interface 2 is monolayer MoS₂ over amorphous SiO₂.", "mean_lines": [{"line": "Mo 3d", "layer": "monolayer MoS₂", "inner_atoms": 16, "of_which_a_hole_counts_in_the_mean": 1, "shift_eV": "the zero", "Mo 3d₅/₂ binding energy from the valence edge of monolayer MoS₂, eV": {"HSE06": 228.38, "r²SCAN": 228.54, "PBEsol": 228.54}, "standard_deviation_of_their_initial_state_shifts_in_PBEsol_eV": 0.02, "slope_of_the_layer's_initial_state_shifts_along_z_in_PBEsol_eV_per_nm": -0.01, "part of the line that is screening by the other layers, in the continuum model, eV": 0.19}], "atoms_with_a_hole": [{"atom": "Mo42", "place": "3.1 Å into the monolayer MoS₂ from interface 2", "bonds_angstrom": {"S43": 2.385, "S34": 2.39, "S44": 2.391, "S37": 2.391, "S36": 2.391, "S33": 2.392}, "iao_charge": 0.41, "Mo 3d shift, eV": {"HSE06": 0.0, "r²SCAN": 0.0, "PBEsol": 0.0}, "parts_of_PBEsol's_shift_eV": {"initial_state": 0.0, "final_state": 0.0}}], "PBEsol's initial-state shifts of all the Mo atoms, with no hole": [{"layer": "monolayer MoS₂", "bonded_to": "six S", "atoms": 16, "mean_eV": 0.0, "range_eV": [-0.04, 0.04]}], "median minutes for one hole on 32 CPUs, with each functional starting from the last one's orbitals": {"PBEsol": 2.0, "r²SCAN": 2.7, "HSE06": 13.2}, "run_times": ["single points of the ground state in VASP, in PBEsol, then r²SCAN, then HSE06 (183 atoms): 2,381 s on 32 vCPUs (AMD EPYC).", "single points with a core hole in VASP, in PBEsol, then r²SCAN, then HSE06 (183 atoms): 1,079 s on 32 vCPUs (AMD EPYC)."]}